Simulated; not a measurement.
{"formula": "TlMo(AsO4)2", "space_group": "P-1", "property": "refractive index and optical absorption", "method": {"name": "r²SCAN+U by independent particles, moved to HSE06's gap, without excitons, local fields, phonons or spin–orbit coupling", "program": "dft", "known_error": "We have no test on magnets, and in our tests on 54 other crystals with direct gaps over 1.2 eV, it missed the refractive index measured below the gap by 3% on average."}, "notes": ["In a magnet one shift for all transitions is crude, and those within an ion's own shell, which colour many such crystals, are missing. With Tl, spin–orbit coupling could lower the edge by anything from almost nothing to about 1.2 eV, and no value from this spectrum is corrected for that. If p, d or f levels of Tl form a band edge, spin–orbit coupling mixes them, which can brighten a weak or forbidden transition, though not one that parity forbids, and can shrink the spread between polarisations.", "Spin–orbit coupling, which is left out, may change the gap and this spectrum.", "The onsets share the error of HSE06's gap. In our one test on a magnet of a 4d or 5d metal HSE06's gap was about 2 eV wider than the measured one, and in 44 magnetic insulators of 3d metals it missed by 0.7 eV on average.", "Coordinates of k are in the reciprocal axes of the conventional cell.", "The remaining notes are on the crystal's structure and ground state.", "The gap in r²SCAN+U may be too narrow, but a U on Mo or W can also open a gap in a crystal that is really a metal.", "r²SCAN+U can choose the wrong magnetic order, or give one to a crystal that really has none.", "A U can give moments to a compound with one d electron that really has none, as it does the metal SrVO₃, and VO₂, whose ions really pair.", "With a U, an order of the d orbitals can distort a crystal far more than it really does."], "caution": "Some of these results are doubtful; see the notes after them.", "structure": {"cell": {"a": 4.97, "b": 4.974, "c": 9.186, "alpha": 104.98, "beta": 90.13, "gamma": 119.44}, "sites": [["Tl", "1a", 0, 0, 0], ["Mo", "1f", 0.5, 0, 0.5], ["As", "2i", 0.2258, 0.468, 0.7056], ["O", "2i", 0.1324, 0.8766, 0.3572], ["O", "2i", 0.2255, 0.741, 0.6257], ["O", "2i", 0.3056, 0.5974, 0.8916], ["O", "2i", 0.4894, 0.367, 0.6255]], "relaxed_in": "r²SCAN+U (U = 2.7 eV on Mo)", "starting_structure": "a calculated one from the Alexandria database"}, "values": {"refractive_index_at_long_wavelengths": 2.07, "electronic_permittivity": 4.27, "refractive_index_at_589_nm": 2.14, "refractive_index_at_589_nm_by_polarisation": {"at 38° from a": 2.03, "at 40° from b": 2.13, "at 52° from b": 2.25}, "birefringence_at_long_wavelengths": 0.068, "birefringence_at_589_nm": 0.222, "abbe_number": null, "onset_of_direct_absorption_at_1_per_μm_eV": 1.72, "onset_above_band_gap_eV": 0.09, "onset_of_direct_absorption_at_10_per_μm_eV": 3.56, "direct_absorption_at_589_nm_per_μm": 2.0, "efficiency_of_an_ideal_solar_cell_0.5_μm_thick_by_direct_absorption_percent": 24.2}, "ground_state": {"method": "r²SCAN+U", "program": "dft", "energy_above_hull_meV_per_atom": 46, "magnetic_order": "ferromagnetic", "kind_of_order_is_decided_in_this_method": false}, "notes_on_the_results": {"notes": ["Every transition is moved up by 0.40 eV, which makes the least direct gap 1.71 eV, as in HSE06. The band gap in HSE06 is 1.62 eV, and without phonons nothing is absorbed between the two.", "The transition across r²SCAN+U's least direct gap, at a point near k = (0.44, −0.57, 0.3), is weak: its Kane energy 2|p|²/m is 0.07 eV, as a mean over polarisations. No transition at that point up to 3.0 eV higher has a mean Kane energy of 1 eV.", "Some polarisation reaches 1 per μm at 1.71 eV, and at 2.24 eV all of them do, a spread of 0.53 eV. The first polarisation lies at 27° from a and the last at 4° from c, 84° apart.", "Up to 9 eV, the mean ε₂, smoothed by 0.1 eV, has peaks of 0.70 at 1.9 eV, 3.3 at 4.7 eV and 4.7 at 7.2 eV.", "Light of 589 nm lies above the direct gap, so the index there is the real part of a complex one, which we haven't tested and which can change fast with the wavelength. The mean index rises by 0.0027 from 656 to 486 nm, for an Abbe number of 418.5, which doesn't count, since the crystal absorbs at or near those wavelengths.", "Sunlight (AM1.5G) offers 24.7 mA/cm² above the band gap of 1.62 eV, of which a film 500 nm thick on a mirror, with no reflection at its front, absorbs 19.9 by direct transitions. With only the radiative loss of a perfect absorber with that gap, a film's efficiency would be 24.2%.", "HSE06 can hold up moments and open a false gap in a compound of a 4d or 5d metal that is really a metal, as many ruthenates and molybdates are.", "The remaining notes are on the crystal's structure and ground state.", "The crystal's relaxation began in space group R-3 with 12 atoms in the primitive cell, and didn't keep that symmetry.", "The magnetic order is undecided, since the lowest states are too close to rank with confidence."]}, "run_times": {"this_property": ["HSE06 single point with band energies, 2 runs (12 atoms, 40 k-points, bands at 7 k-points, spin-polarised): 47 to 71 s each on 16 vCPUs (Intel Xeon).", "PBEsol+U single point, 2 runs (12 atoms, 18 k-points, spin-polarised): 7 to 9 s each on 4 vCPUs (Intel Xeon).", "PBEsol+U search for the lowest filling of the orbitals (12 atoms, 18 k-points, spin-polarised, light settings): 71 s on 4 vCPUs (Intel Xeon).", "r²SCAN+U single point with independent-particle optics (12 atoms, 224 k-points, 112-point k-mesh for the optics, 98 bands, k·p interpolation between the k-points, spin-polarised): 39 s on 16 vCPUs (Intel Xeon).", "r²SCAN+U single point with independent-particle optics (12 atoms, 224 k-points, 1 k-point for the optics, 22 empty bands, spin-polarised): 40 s on 16 vCPUs (Intel Xeon).", "Together these used 58 vCPU-minutes."]}}